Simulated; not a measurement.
{"formula": "HgCdS2", "space_group": "P3m1", "property": "refractive index and optical absorption", "method": {"name": "r²SCAN+rVV10 by independent particles, moved to HSE06's gap, without excitons, local fields, phonons or spin–orbit coupling", "program": "dft", "known_error": "In our tests on 54 crystals with direct gaps over 1.2 eV, it missed the refractive index measured below the gap by 3% on average, while Abbe numbers were about a quarter too high, and absorption near the edge was often only half the measured."}, "notes": ["The onsets share the error of HSE06's gap. In our tests on 150 semiconductors to which it gave 1 to 4 eV, HSE06 missed the measured gap by 0.3 eV on average, and was up to about 1 eV too narrow in ionic ones.", "The remaining notes are on the crystal's structure and ground state.", "Without spin–orbit coupling, a narrow gap in r²SCAN+rVV10 of a compound of Sb, Te, Hg or Tl can be too wide as well as too narrow."], "caution": "Some of these results are doubtful; see the notes after them.", "values": {"refractive_index_at_long_wavelengths": 2.57, "electronic_permittivity": 6.59, "refractive_index_at_589_nm": 2.64, "refractive_index_at_589_nm_by_polarisation": {"across c": 2.63, "along c": 2.65}, "birefringence_at_long_wavelengths": 0.034, "birefringence_at_589_nm": 0.02, "abbe_number": null, "onset_of_direct_absorption_at_1_per_μm_eV": 1.2, "onset_above_band_gap_eV": 0.03, "onset_of_direct_absorption_at_10_per_μm_eV": 2.51, "direct_absorption_at_589_nm_per_μm": 7.9, "efficiency_of_an_ideal_solar_cell_0.5_μm_thick_by_direct_absorption_percent": 32.0}, "structure": {"cell": {"a": 4.159, "c": 6.765}, "sites": [["Hg", "1a", 0, 0, 0], ["Cd", "1b", "1/3", "2/3", 0.497], ["S", "1a", 0, 0, 0.378], ["S", "1b", "1/3", "2/3", 0.8727]], "relaxed_in": "r²SCAN+rVV10", "starting_structure": "a calculated one, made by putting other elements into a structure from the Materials Project or the Crystallography Open Database and relaxing it with the learned potential PET-OMat"}, "ground_state": {"method": "r²SCAN+rVV10", "program": "dft", "energy_above_hull_meV_per_atom": 25, "magnetic_order": "none"}, "notes_on_the_results": {"notes": ["Every transition is moved up by 0.62 eV, which makes the least direct gap 1.18 eV, as in HSE06. That is also its band gap.", "The transition across r²SCAN+rVV10's least direct gap, at Γ, is allowed: its Kane energy 2|p|²/m is 5.14 eV, as a mean over polarisations (7.7 across c and 0.00 along c). That is summed over the 2 transitions within about 0.03 eV of the lowest. Another strong transition lies only 0.14 eV higher, and isn't counted.", "Some polarisation reaches 1 per μm at 1.19 eV, and at 1.32 eV all of them do, a spread of 0.13 eV. By axis, it is first reached at 1.19 eV across c and 1.32 eV along c.", "Up to 8 eV, the mean ε₂, smoothed, has peaks of 7.4 at 4.7 eV and 9.0 at 7.6 eV.", "Light of 589 nm lies above the direct gap, so the index there is the real part of a complex one, which we haven't tested and which can change fast with the wavelength. The mean index doesn't rise from 656 nm to 486, where it is 2.66 and 2.62, so it has no Abbe number.", "Sunlight (AM1.5G) offers 41.1 mA/cm² above the band gap of 1.18 eV, of which a film 500 nm thick on a mirror, with no reflection at its front, absorbs 39.3. With only the radiative loss of a perfect absorber with that gap, a film's efficiency would be 32.0%. That is as uncertain as the absorption near the edge.", "The shift exceeds the gap that it corrects, so the strength of the absorption near the edge is uncertain. If p, d or f levels of Hg form a band edge, spin–orbit coupling mixes them, which can shrink the spread between polarisations."]}, "run_times": {"this_property": ["HSE06 single point (4 atoms, 196 k-points): 9 s on 16 vCPUs (AMD EPYC).", "r²SCAN+rVV10 single point with independent-particle optics, 2 runs (4 atoms, 450 k-points): 17 s (1 k-point for the optics, 7 empty bands) and 4.0 min (20 empty bands) on 4 vCPUs (AMD EPYC).", "Together these used 20 vCPU-minutes."]}}